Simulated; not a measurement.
{"material": "amorphous SiO₂/largely crystalline HfO₂ with an oxide layer of Mg, at 3.6×10¹⁴ cations/cm²", "family": "thinner and thicker dipole layers between amorphous silica and largely crystalline hafnia", "design": {"dopant": "Mg", "codopant": null, "share": 50, "cations": 4}, "added_cations_1e14_per_cm2": {"Mg": 3.63}, "method": "Learned potentials made this structure. NEP89 quenched the two films, and PET-MAD relaxed them, and then, with every mass set to 25 u, melted the middle of the stack at 5000 K, held it at 3200 K for 4.5 ps, cooled it to 1400 K in 9 ps and then to 100 K, and relaxed it. r²SCAN at 500 eV (PAW, Γ point, dipole correction) then relaxed it for up to 12 steps, towards 0.12 eV/Å. Atoms tagged 0 stayed where the potentials put them, and those tagged 2 moved as one body. The undoped stacks' and crystalline oxides' values were calculated beforehand in the DFT code, with the same PAW files. A threshold shift is the vacuum step of a blank, which is the same stack with a layer of HfO₂, less this stack's. The blank's layer has as many cations as this one. What HSE06 adds to the blank is taken from a blank with eight. No cell was tested for whether bonds still join the silica to the hafnia.", "check_against_measurements": "At this dose the method failed its check. With La, Al and Y, mean shifts from the blank were 0.165 V off, where predicting no shift gives 0.166, though the three came out in the measured order. From the stack with no layer, which wasn't the check's zero, they were 0.05 V off. The measured values were interpolated or scaled from other doses, and the other elements and quantities are unchecked at this one. Measured with Mg alone, in other stacks: −0.2 V (Ritzenthaler et al., ICICDT 2015) and −0.5 V (Sato et al., VLSI Symposium 2008), both at unknown doses.", "limits": "There is no silicon channel, gate metal or fixed charge, and the layer was put at the interface by hand. The potentials have no explicit long-range electrostatics. PET-MAD's energies favour large dipoles more than r²SCAN's do, so it probably exaggerates differences between layers. The slab's free faces can set its gap. The melt's height is fixed by an assumed volume for each oxide, which the added thickness mostly repeats.", "note": "This is one small glass. Its step scatters from glass to glass by 0.6 to 1.2 V, depending on the layer, so only the mean of many is a prediction. A state's shares are as the DFT code divides it among the atoms, and another division would give other shares.", "zero_of_the_shifts": "The blank only adds HfO₂ to HfO₂, which should shift nothing, yet its vacuum step lies 0.21 ± 0.05 V from that of the stack with no layer, for an unknown cause. So the zero of these shifts is unsure by about that much, and those from the blank were mostly more negative than the measured ones.", "threshold_shift_of_all_cells_V": {"mean": -0.235, "standard_error": 0.078, "cells": 127, "mean_from_the_stack_with_no_layer": -0.021}, "r2SCAN": {"vacuum_step_hafnia_less_silica_eV": -1.858, "slab_gap_eV": 3.742, "highest_filled_state_shares": {"O": 0.94, "Si": 0.03, "Hf": 0.02, "Mg": 0.01}, "lowest_empty_state_shares": {"O": 0.4, "Si": 0.0, "Hf": 0.6, "Mg": 0.0}, "threshold_shift_V": 1.18, "largest_force_left_eV_per_angstrom": 0.088, "dopants": {"Mg": {"effective_coordination_number": 3.83, "oxygen_bond_angstrom": 1.992, "share_of_its_oxygens_on_Si": 0.55, "share_of_its_oxygens_on_Hf": 0.55}}, "Si_O_Si_bridges": 44, "oxygens_on_one_Si": 8, "O_O_bonds": 0}, "structure_from_the_learned_potentials": {"cell_angstrom": [10.5, 10.5, 27.0], "elements": "O Si O Si O O O O O O Si O Si O O O O Si O Si O O O Si O O Si O O O O Si Si Si O O Si O Si O O O O O O O Si Si Si O Si O Si Si O Si O O O O Si O Si Si O O O O O O Si O O Hf O O O O O O O Hf O O Hf O O Hf Hf Hf Hf O O O O O Hf O O O O O Hf O Hf Hf Hf O Hf O Hf Hf O O O Hf O Hf Hf O O O O Hf O O O O O O Hf O O Hf O O Hf O O Hf Hf O O O O O Mg O Mg Mg Mg O", "tags": "10001100010110110101101110011001111100011100111000100111100001000000010011211212221112221112221121211221212112211211211221221222211222112112221111111111", "positions_angstrom": [[1.171, 2.688, 10.518], [8.499, 0.38, 6.325], [6.005, 5.307, 7.917], [9.253, 5.872, 6.86], [8.734, 1.081, 10.476], [7.071, 3.347, 9.616], [2.183, 1.842, 8.106], [8.112, 10.235, 7.768], [0.698, 2.908, 6.185], [6.83, 8.739, 8.998], [9.8, 2.844, 7.032], [9.596, 8.3, 16.635], [0.964, 1.695, 9.241], [5.594, 0.103, 7.299], [4.066, 4.63, 12.506], [9.743, 3.276, 12.218], [1.512, 9.627, 7.774], [5.562, 8.773, 12.935], [10.091, 1.973, 8.369], [8.271, 7.906, 9.236], [4.496, 4.077, 9.822], [7.318, 10.379, 5.313], [6.353, 0.87, 9.715], [4.401, 5.173, 11.032], [5.952, 10.3, 12.913], [7.854, 5.862, 6.028], [1.434, 7.113, 6.011], [3.686, 3.518, 14.795], [2.815, 8.582, 9.711], [1.994, 0.681, 5.745], [9.397, 4.352, 7.399], [9.713, 10.253, 10.59], [0.735, 2.603, 12.112], [2.913, 4.37, 13.628], [6.769, 7.615, 12.828], [4.692, 8.398, 11.59], [5.011, 2.874, 6.11], [5.503, 6.865, 5.81], [4.252, 7.87, 5.818], [8.073, 6.964, 10.538], [9.86, 9.731, 12.085], [0.689, 0.285, 10.034], [9.069, 6.907, 8.124], [4.816, 9.271, 5.102], [9.377, 9.015, 9.619], [3.298, 6.276, 10.657], [8.255, 3.624, 12.721], [2.5, 8.381, 8.166], [2.096, 2.129, 6.501], [8.59, 2.023, 6.303], [3.277, 7.845, 11.074], [5.71, 4.23, 5.529], [5.738, 3.947, 8.794], [7.161, 6.455, 11.758], [7.899, 5.175, 12.465], [7.359, 1.946, 10.438], [7.22, 2.47, 12.021], [1.685, 7.072, 7.63], [0.053, 6.23, 5.892], [9.991, 10.393, 6.019], [1.025, 9.971, 6.244], [5.856, 5.829, 11.051], [6.66, 10.376, 8.48], [6.28, 5.552, 6.316], [3.852, 8.416, 7.284], [5.303, 1.534, 5.228], [3.381, 3.003, 6.076], [5.571, 2.79, 7.655], [1.128, 8.597, 5.416], [2.108, 5.611, 14.289], [5.718, 0.02, 5.676], [2.946, 6.941, 5.325], [2.962, 10.473, 16.285], [8.113, 9.657, 16.272], [6.401, 9.27, 20.078], [6.408, 5.311, 16.191], [1.177, 7.85, 17.99], [6.398, 4.024, 20.08], [1.47, 2.656, 17.472], [8.151, 3.698, 21.89], [8.151, 8.949, 21.891], [4.649, 5.138, 20.373], [9.868, 5.479, 16.141], [1.15, 0.164, 18.246], [10.05, 1.638, 17.644], [9.9, 9.272, 20.075], [1.157, 1.255, 21.838], [8.149, 10.387, 20.365], [1.062, 4.354, 16.305], [2.945, 1.263, 17.815], [8.133, 3.939, 16.187], [9.903, 1.297, 19.884], [4.651, 1.255, 21.837], [2.897, 4.025, 20.08], [1.756, 3.523, 12.922], [2.78, 7.936, 16.09], [4.651, 10.386, 20.366], [4.698, 0.1, 18.262], [1.148, 3.696, 21.898], [1.009, 9.205, 14.451], [8.23, 0.031, 14.548], [6.4, 6.548, 19.888], [2.899, 7.802, 21.47], [8.15, 5.699, 18.194], [2.899, 2.549, 21.465], [4.748, 4.083, 16.419], [9.9, 2.551, 21.466], [4.479, 2.605, 17.747], [1.128, 9.31, 16.459], [1.146, 8.949, 21.892], [1.15, 5.136, 20.373], [9.956, 6.692, 17.767], [6.133, 0.161, 16.131], [2.902, 1.302, 19.878], [8.095, 0.148, 18.082], [2.901, 6.736, 17.773], [4.646, 3.696, 21.894], [6.323, 6.618, 17.746], [4.66, 9.173, 16.26], [9.903, 4.021, 20.079], [8.143, 1.259, 21.835], [0.998, 5.305, 18.161], [1.156, 6.508, 21.842], [1.149, 10.388, 20.365], [6.731, 8.179, 16.54], [2.904, 6.552, 19.886], [2.898, 9.276, 20.083], [9.9, 6.547, 19.888], [8.152, 6.507, 21.844], [2.946, 5.112, 16.625], [6.337, 1.46, 17.694], [6.398, 1.298, 19.879], [4.651, 8.945, 21.891], [6.401, 7.799, 21.47], [0.824, 1.176, 12.846], [8.196, 2.683, 17.804], [9.9, 7.804, 21.467], [4.76, 5.341, 18.243], [4.606, 7.853, 17.828], [6.398, 2.55, 21.463], [8.152, 5.137, 20.37], [4.65, 6.505, 21.848], [8.009, 3.262, 14.267], [6.364, 2.781, 16.113], [4.658, 8.471, 14.319], [10.137, 0.296, 16.199], [1.28, 9.762, 12.463], [2.238, 8.134, 12.256], [2.414, 7.603, 14.157], [6.834, 1.163, 13.886], [10.029, 0.127, 13.976], [10.004, 3.001, 16.077]]}, "structure_after_r2SCAN": {"cell_angstrom": [10.5, 10.5, 27.0], "elements": "O Si O Si O O O O O O Si O Si O O O O Si O Si O O O Si O O Si O O O O Si Si Si O O Si O Si O O O O O O O Si Si Si O Si O Si Si O Si O O O O Si O Si Si O O O O O O Si O O Hf O O O O O O O Hf O O Hf O O Hf Hf Hf Hf O O O O O Hf O O O O O Hf O Hf Hf Hf O Hf O Hf Hf O O O Hf O Hf Hf O O O O Hf O O O O O O Hf O O Hf O O Hf O O Hf Hf O O O O O Mg O Mg Mg Mg O", "tags": "10001100010110110101101110011001111100011100111000100111100001000000010011211212221112221112221121211221212112211211211221221222211222112112221111111111", "positions_angstrom": [[1.172, 2.782, 10.404], [8.499, 0.38, 6.325], [6.005, 5.307, 7.917], [9.253, 5.872, 6.86], [8.769, 1.113, 10.454], [7.093, 3.361, 9.582], [2.183, 1.842, 8.106], [8.112, 10.235, 7.768], [0.698, 2.908, 6.185], [6.849, 8.749, 9.019], [9.8, 2.844, 7.032], [9.701, 8.598, 16.5], [0.972, 1.718, 9.209], [5.594, 0.103, 7.299], [4.181, 4.867, 12.568], [9.835, 3.417, 12.164], [1.512, 9.627, 7.774], [5.71, 8.946, 12.778], [10.091, 1.973, 8.369], [8.313, 7.942, 9.209], [4.548, 4.103, 9.884], [7.318, 10.379, 5.313], [6.378, 0.892, 9.702], [4.49, 5.27, 11.028], [6.114, 10.463, 12.597], [7.854, 5.862, 6.028], [1.434, 7.113, 6.011], [3.63, 3.649, 14.779], [2.824, 8.635, 9.701], [1.994, 0.681, 5.745], [9.397, 4.352, 7.399], [9.744, 10.286, 10.54], [0.803, 2.72, 11.994], [2.944, 4.46, 13.545], [6.87, 7.746, 12.726], [4.74, 8.488, 11.53], [5.011, 2.874, 6.11], [5.503, 6.865, 5.81], [4.252, 7.87, 5.818], [8.197, 7.01, 10.518], [9.939, 9.764, 12.023], [0.741, 0.323, 10.034], [9.069, 6.907, 8.124], [4.816, 9.271, 5.102], [9.422, 9.064, 9.552], [3.368, 6.339, 10.616], [8.333, 3.721, 12.655], [2.5, 8.381, 8.166], [2.096, 2.129, 6.501], [8.59, 2.023, 6.303], [3.335, 7.903, 11.044], [5.71, 4.23, 5.529], [5.738, 3.947, 8.794], [7.244, 6.542, 11.71], [7.96, 5.272, 12.441], [7.39, 1.969, 10.411], [7.302, 2.561, 11.977], [1.685, 7.072, 7.63], [0.053, 6.23, 5.892], [9.991, 10.393, 6.019], [1.025, 9.971, 6.244], [5.941, 5.923, 10.99], [6.66, 10.376, 8.48], [6.28, 5.552, 6.316], [3.852, 8.416, 7.284], [5.303, 1.534, 5.228], [3.381, 3.003, 6.076], [5.571, 2.79, 7.655], [1.128, 8.597, 5.416], [1.968, 5.616, 14.198], [5.718, 0.02, 5.676], [2.946, 6.941, 5.325], [3.062, 10.751, 16.087], [8.236, 9.931, 16.121], [6.517, 9.582, 19.873], [6.488, 5.634, 15.985], [1.291, 8.162, 17.81], [6.515, 4.336, 19.875], [1.603, 2.945, 17.258], [8.268, 4.01, 21.686], [8.267, 9.261, 21.686], [4.765, 5.45, 20.168], [10.005, 5.8, 15.933], [1.266, 0.471, 18.046], [10.184, 1.946, 17.436], [10.016, 9.584, 19.87], [1.274, 1.567, 21.633], [8.266, 10.699, 20.16], [1.189, 4.649, 16.079], [3.055, 1.566, 17.605], [8.245, 4.244, 16.038], [10.019, 1.609, 19.679], [4.768, 1.567, 21.632], [3.014, 4.337, 19.875], [1.939, 3.61, 12.67], [2.853, 8.189, 15.853], [4.768, 10.698, 20.161], [4.817, 0.391, 18.047], [1.264, 4.008, 21.693], [1.028, 9.37, 14.311], [8.308, 0.141, 14.341], [6.516, 6.86, 19.683], [3.016, 8.114, 21.265], [8.264, 5.964, 17.984], [3.016, 2.861, 21.26], [4.836, 4.386, 16.287], [10.017, 2.863, 21.261], [4.58, 2.905, 17.606], [1.242, 9.599, 16.29], [1.262, 9.261, 21.687], [1.266, 5.448, 20.168], [10.075, 6.972, 17.572], [6.232, 0.52, 15.877], [3.019, 1.614, 19.673], [8.184, 0.452, 17.908], [3.003, 7.049, 17.574], [4.762, 4.008, 21.689], [6.433, 6.912, 17.544], [4.775, 9.486, 16.077], [10.02, 4.333, 19.874], [8.259, 1.571, 21.63], [1.135, 5.614, 17.961], [1.272, 6.82, 21.637], [1.265, 10.7, 20.16], [6.847, 8.516, 16.437], [3.021, 6.864, 19.681], [3.015, 9.588, 19.878], [10.016, 6.859, 19.683], [8.268, 6.819, 21.638], [3.077, 5.459, 16.42], [6.445, 1.762, 17.506], [6.515, 1.61, 19.674], [4.768, 9.257, 21.686], [6.517, 8.111, 21.265], [0.895, 1.302, 12.73], [8.327, 2.976, 17.621], [10.017, 8.116, 21.262], [4.877, 5.631, 18.059], [4.704, 8.138, 17.62], [6.514, 2.862, 21.258], [8.268, 5.449, 20.166], [4.767, 6.817, 21.642], [8.104, 3.382, 14.201], [6.454, 3.137, 16.015], [4.928, 8.786, 14.226], [10.23, 0.597, 15.996], [1.379, 9.902, 12.275], [2.28, 8.196, 12.21], [2.145, 7.659, 14.062], [6.86, 1.244, 13.786], [10.101, 0.245, 13.803], [10.119, 3.324, 15.909]]}, "run_times": ["melt and quench of 2 cells with the learned potential PET-MAD, 64 runs (152 atoms): 2,771 to 5,399 s each on 4 vCPUs (AMD EPYC, Intel Xeon).", "r²SCAN relaxation, 128 runs (152 atoms): 72 to 537 s each on 16 vCPUs (AMD EPYC, Intel Xeon).", "HSE06 single point, 4 runs (152 atoms): 340 to 747 s each on 16 vCPUs (AMD EPYC, Intel Xeon)."]}